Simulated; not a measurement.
{"material": "amorphous ZrO₂ on InP", "family": "amorphous insulators on silicon, germanium and other cubic channels", "design": {"channel": "InP", "host": "Zr", "guest": null, "share": 0.3, "nitrogen": 0}, "what": "one periodic stack of amorphous ZrO₂ and InP(001), with two interfaces", "formula": "In48Zr46O104P40", "method": "A stack is periodic, with two abrupt interfaces on InP(001), and has no native oxide, interlayer, hydrogen or fixed charge. Both of the channel's faces end in In. The insulator has just enough extra anions to take the electrons of the faces' cut bonds. The insulator was melted and quenched between the faces by the learned potential PET-MAD, with every mass set to 25 u, under restraints that keep the channel whole, its back bonds free of anions, the anions apart and the film unpolarised. Then r²SCAN relaxed it for up to about eight steps at one k-point, with the channel's inner planes held, and lined up the two sides by the potentials at their atoms. The insulator's edges are medians over 6 cells of the glass alone, which PET-MAD quenched and r²SCAN relaxed. They are from PBE0 with 1/ε∞ of exact exchange, in one snapshot of PET-MAD's zero-point and 300 K vibrations. The channel's edges are HSE06's at r²SCAN's lattice, with the valence edge raised as spin–orbit coupling raises r²SCAN's. The code is our DFT code, but for the channel's lattice and spin–orbit shift and the glass's ε∞, which are VASP's.", "check_against_measurements": {"summary": "This method failed its check, against internal photoemission from one group on 12 channels and photoemission from seven groups on silicon. Between channels, a change in the insulator's conduction edge over the channel's valence edge was 0.68 eV off (root mean square), where 0.5 was allowed and predicting no change gives 0.70. A change of insulator was 0.69 eV off for electrons, against 0.64, and 0.87 for holes, against 0.92. Without silica, both were about twice as far off as predicting no change. Against internal photoemission, the conduction edges of insulators other than silica lay 0.5 eV too low on silicon, on average, and 0.5 eV too high on germanium. Barriers for holes were 0.7 eV too high on average, and Al₂O₃'s and HfO₂'s on silicon 0.9 to 2.3 eV too high. Nine of the alloy channels weren't compared, SiGe among them. The channel's gap, which the barrier for electrons subtracts, is unchecked, as are the density, the permittivity and the bonds.", "properties": {}}, "caveats": ["The potential feels no long-range field, and it sets where the ions near the interface end up, and so the interface's dipole. Melting eight pairs again in r²SCAN moved their mean barriers by up to 0.7 eV, and the standard errors leave that out.", "A stack has a gap if r²SCAN gives it over 0.3 eV at its one k-point. The others are averaged in, and the mean is unsound if they are the majority.", "By our own rule, a cell is partly crystallised if its cations' strongest Bragg peak is over half a perfect crystal's. Glassy ones have 0.15 to 0.4 of it, and some lie between.", "The hybrid's gaps of these glasses can miss those of real films by about 2 eV either way. Silica's is 9.9 eV against a measured 8.9 (Afanas'ev and Stesmans, 2000)."], "this_stack": {"electron_barrier_ev": 2.222, "hole_barrier_ev": 1.896, "r2scan_gap_at_one_k_point_ev": 1.656}, "mean_of_all_stacks": {"electron_barrier_ev": 2.071, "hole_barrier_ev": 2.048, "percent_with_a_gap": 100.0}, "partly_crystallised": false, "strongest_bragg_peak_of_the_cations": 0.268, "mean_atom_of_the_channel_faces": {"bonds_to_insulator_anions": 2.312, "bonds_to_insulator_cations": 0.0, "bonds_along_the_face": 0.0, "share_with_under_four_bonds": 0.062}, "largest_force_left_ev_angstrom": 0.088, "quench_ps": 13.8, "structure_from_learned_potential": {"lattice_angstrom": [[11.81, 0.0, 0.0], [0.0, 11.81, 0.0], [0.0, 0.0, 31.188]], "sites_fractional": [["In", 0.0385, 0.05, 0.4889], ["In", 0.2783, 0.2539, 0.4626], ["In", 0.0097, 0.5085, 0.4836], ["In", 0.2305, 0.7566, 0.4822], ["In", 0.5192, 0.0003, 0.4842], ["In", 0.7192, 0.2355, 0.4689], ["In", 0.4748, 0.4884, 0.4756], ["In", 0.7463, 0.7414, 0.4574], ["P", 0.1263, 0.3827, 0.4301], ["P", 0.3935, 0.114, 0.4217], ["P", 0.1198, 0.8894, 0.433], ["P", 0.3681, 0.6355, 0.4328], ["P", 0.6186, 0.384, 0.4245], ["P", 0.8806, 0.1258, 0.4343], ["P", 0.6219, 0.8862, 0.4248], ["P", 0.8897, 0.6174, 0.4252], ["In", 0.0021, 0.2543, 0.3815], ["In", 0.2507, 0.0014, 0.3803], ["In", 0.0074, 0.7575, 0.3804], ["In", 0.25, 0.504, 0.3804], ["In", 0.5014, 0.251, 0.3769], ["In", 0.7566, 0.0055, 0.3791], ["In", 0.4966, 0.7505, 0.3796], ["In", 0.7521, 0.5003, 0.3781], ["P", 0.125, 0.125, 0.3313], ["P", 0.375, 0.375, 0.3313], ["P", 0.125, 0.625, 0.3313], ["P", 0.375, 0.875, 0.3313], ["P", 0.625, 0.125, 0.3313], ["P", 0.875, 0.375, 0.3313], ["P", 0.625, 0.625, 0.3313], ["P", 0.875, 0.875, 0.3313], ["In", 0.0, 0.0, 0.284], ["In", 0.25, 0.25, 0.284], ["In", 0.0, 0.5, 0.284], ["In", 0.25, 0.75, 0.284], ["In", 0.5, 0.0, 0.284], ["In", 0.75, 0.25, 0.284], ["In", 0.5, 0.5, 0.284], ["In", 0.75, 0.75, 0.284], ["P", 0.125, 0.375, 0.2367], ["P", 0.375, 0.125, 0.2367], ["P", 0.125, 0.875, 0.2367], ["P", 0.375, 0.625, 0.2367], ["P", 0.625, 0.375, 0.2367], ["P", 0.875, 0.125, 0.2367], ["P", 0.625, 0.875, 0.2367], ["P", 0.875, 0.625, 0.2367], ["In", 0.0, 0.25, 0.1893], ["In", 0.25, 0.0, 0.1893], ["In", 0.0, 0.75, 0.1893], ["In", 0.25, 0.5, 0.1893], ["In", 0.5, 0.25, 0.1893], ["In", 0.75, 0.0, 0.1893], ["In", 0.5, 0.75, 0.1893], ["In", 0.75, 0.5, 0.1893], ["P", 0.125, 0.125, 0.142], ["P", 0.375, 0.375, 0.142], ["P", 0.125, 0.625, 0.142], ["P", 0.375, 0.875, 0.142], ["P", 0.625, 0.125, 0.142], ["P", 0.875, 0.375, 0.142], ["P", 0.625, 0.625, 0.142], ["P", 0.875, 0.875, 0.142], ["In", 0.0046, 0.9957, 0.0938], ["In", 0.2631, 0.2417, 0.0919], ["In", 0.0007, 0.5073, 0.0936], ["In", 0.2554, 0.7436, 0.0927], ["In", 0.5063, 0.9946, 0.0923], ["In", 0.7565, 0.2434, 0.0966], ["In", 0.4957, 0.5006, 0.0946], ["In", 0.7572, 0.749, 0.0937], ["P", 0.1433, 0.3882, 0.0467], ["P", 0.387, 0.1151, 0.0413], ["P", 0.1331, 0.8717, 0.0475], ["P", 0.3783, 0.6166, 0.0412], ["P", 0.6288, 0.3714, 0.0533], ["P", 0.8778, 0.1211, 0.0468], ["P", 0.6389, 0.8722, 0.0439], ["P", 0.8941, 0.6437, 0.044], ["In", 0.9923, 0.2791, 0.0114], ["In", 0.2622, 0.9693, 0.9917], ["In", 0.0204, 0.7754, 0.9857], ["In", 0.2569, 0.4931, 0.9861], ["In", 0.5398, 0.2332, 0.0016], ["In", 0.7635, 0.9874, 0.9904], ["In", 0.5185, 0.7377, 0.9971], ["In", 0.753, 0.509, 0.014], ["O", 0.5127, 0.5032, 0.8773], ["O", 0.997, 0.6503, 0.5978], ["O", 0.9198, 0.4202, 0.8906], ["O", 0.7085, 0.0505, 0.8225], ["O", 0.9508, 0.7213, 0.7543], ["O", 0.3007, 0.0699, 0.7096], ["O", 0.1236, 0.4911, 0.7615], ["O", 0.1081, 0.73, 0.8575], ["O", 0.8593, 0.4071, 0.7556], ["O", 0.6744, 0.7, 0.5124], ["Zr", 0.0114, 0.0567, 0.944], ["Zr", 0.8654, 0.3539, 0.8243], ["O", 0.793, 0.6488, 0.8912], ["O", 0.181, 0.7283, 0.7748], ["Zr", 0.4412, 0.7709, 0.8344], ["O", 0.3506, 0.8344, 0.8867], ["O", 0.5759, 0.2041, 0.7692], ["O", 0.4966, 0.2732, 0.6781], ["Zr", 0.1075, 0.1196, 0.7076], ["Zr", 0.2793, 0.3424, 0.5729], ["Zr", 0.2783, 0.5917, 0.7772], ["O", 0.6552, 0.2367, 0.9465], ["O", 0.5287, 0.9316, 0.8538], ["O", 0.9239, 0.4195, 0.6161], ["O", 0.0066, 0.517, 0.6839], ["O", 0.7029, 0.4098, 0.6857], ["O", 0.8374, 0.113, 0.944], ["O", 0.9953, 0.2093, 0.6528], ["Zr", 0.5478, 0.3312, 0.9027], ["O", 0.1293, 0.4974, 0.8747], ["O", 0.3145, 0.9442, 0.5994], ["Zr", 0.8263, 0.0345, 0.7737], ["Zr", 0.3903, 0.7819, 0.5979], ["O", 0.3222, 0.5564, 0.7147], ["O", 0.5722, 0.4477, 0.5283], ["Zr", 0.8153, 0.3091, 0.9321], ["O", 0.1762, 0.9485, 0.8196], ["O", 0.4402, 0.3106, 0.955], ["O", 0.3921, 0.831, 0.6642], ["Zr", 0.0406, 0.1165, 0.597], ["O", 0.3271, 0.2975, 0.7443], ["O", 0.273, 0.7441, 0.5472], ["O", 0.3684, 0.3636, 0.5058], ["O", 0.8205, 0.2118, 0.7832], ["O", 0.7289, 0.1955, 0.6999], ["O", 0.9255, 0.922, 0.9728], ["Zr", 0.3539, 0.5036, 0.6582], ["Zr", 0.6387, 0.5649, 0.7058], ["O", 0.1832, 0.1952, 0.8771], ["O", 0.4313, 0.4041, 0.5952], ["Zr", 0.3019, 0.2093, 0.9253], ["O", 0.7858, 0.9223, 0.8858], ["O", 0.5085, 0.6714, 0.5694], ["O", 0.9341, 0.9959, 0.6261], ["O", 0.7196, 0.2261, 0.5365], ["O", 0.6419, 0.9534, 0.5356], ["O", 0.316, 0.6455, 0.8494], ["O", 0.1769, 0.4703, 0.5564], ["O", 0.9465, 0.0846, 0.7218], ["O", 0.1505, 0.0565, 0.6482], ["Zr", 0.1584, 0.6305, 0.5733], ["Zr", 0.2154, 0.7406, 0.9063], ["O", 0.3824, 0.3196, 0.8785], ["O", 0.1003, 0.6462, 0.509], ["O", 0.4522, 0.625, 0.7892], ["Zr", 0.4826, 0.9244, 0.9209], ["O", 0.0414, 0.6618, 0.9345], ["O", 0.6958, 0.991, 0.6379], ["O", 0.7694, 0.8573, 0.7865], ["O", 0.2915, 0.5961, 0.9327], ["O", 0.0076, 0.0364, 0.8842], ["O", 0.5545, 0.1755, 0.4922], ["O", 0.4033, 0.8715, 0.9761], ["O", 0.6982, 0.4027, 0.8173], ["O", 0.5235, 0.5468, 0.6541], ["O", 0.9998, 0.2495, 0.942], ["Zr", 0.564, 0.8962, 0.6716], ["Zr", 0.0594, 0.3706, 0.6591], ["Zr", 0.6907, 0.0701, 0.5805], ["O", 0.834, 0.8326, 0.5706], ["O", 0.222, 0.3969, 0.6379], ["Zr", 0.7604, 0.7974, 0.848], ["O", 0.3677, 0.9546, 0.5112], ["O", 0.5485, 0.8542, 0.6063], ["O", 0.2855, 0.4417, 0.813], ["Zr", 0.6367, 0.6057, 0.9122], ["Zr", 0.846, 0.3262, 0.5668], ["O", 0.6967, 0.64, 0.7668], ["Zr", 0.0542, 0.8124, 0.8024], ["O", 0.691, 0.4329, 0.9173], ["Zr", 0.6751, 0.7811, 0.5664], ["O", 0.861, 0.3843, 0.9883], ["O", 0.7864, 0.1861, 0.6177], ["O", 0.937, 0.5229, 0.8176], ["O", 0.1886, 0.1349, 0.4971], ["Zr", 0.5425, 0.0888, 0.8191], ["O", 0.7251, 0.6196, 0.6055], ["O", 0.6769, 0.3785, 0.5957], ["O", 0.5794, 0.4554, 0.7498], ["O", 0.1743, 0.1105, 0.963], ["O", 0.0381, 0.2849, 0.8279], ["Zr", 0.2336, 0.915, 0.6629], ["Zr", 0.2818, 0.9702, 0.7679], ["O", 0.2175, 0.3718, 0.935], ["O", 0.3002, 0.6278, 0.6186], ["Zr", 0.7947, 0.7736, 0.729], ["Zr", 0.6458, 0.2776, 0.6491], ["Zr", 0.7045, 0.3168, 0.749], ["O", 0.8912, 0.4217, 0.5186], ["O", 0.18, 0.2088, 0.5848], ["Zr", 0.5993, 0.5474, 0.806], ["O", 0.1553, 0.8676, 0.9459], ["O", 0.0947, 0.9943, 0.5518], ["Zr", 0.5783, 0.5266, 0.5891], ["Zr", 0.8786, 0.5832, 0.6402], ["O", 0.6303, 0.001, 0.9416], ["O", 0.6065, 0.6988, 0.8469], ["O", 0.6356, 0.5986, 0.9775], ["O", 0.5548, 0.7559, 0.9288], ["O", 0.5228, 0.0226, 0.7068], ["Zr", 0.8336, 0.0787, 0.671], ["Zr", 0.7268, 0.0802, 0.8922], ["O", 0.9469, 0.1939, 0.5525], ["O", 0.9184, 0.7475, 0.8377], ["O", 0.1357, 0.8129, 0.6275], ["O", 0.1521, 0.9302, 0.723], ["O", 0.9684, 0.9835, 0.8009], ["Zr", 0.0785, 0.3414, 0.8923], ["O", 0.3776, 0.1927, 0.5535], ["O", 0.5668, 0.1697, 0.5965], ["O", 0.6366, 0.7544, 0.6967], ["Zr", 0.2772, 0.0515, 0.5499], ["O", 0.8094, 0.5989, 0.7013], ["Zr", 0.4383, 0.1739, 0.7257], ["Zr", 0.9639, 0.8291, 0.6131], ["Zr", 0.9609, 0.5442, 0.7516], ["O", 0.3913, 0.0904, 0.7887], ["O", 0.783, 0.9494, 0.7148], ["Zr", 0.1894, 0.328, 0.7742], ["Zr", 0.3122, 0.4848, 0.8768], ["Zr", 0.5309, 0.2779, 0.545], ["O", 0.1571, 0.1432, 0.7735], ["O", 0.3941, 0.8515, 0.7826], ["O", 0.1083, 0.2964, 0.7149], ["O", 0.5738, 0.1783, 0.871], ["O", 0.3912, 0.0703, 0.9249], ["O", 0.8113, 0.232, 0.8725], ["Zr", 0.0884, 0.095, 0.8326], ["O", 0.885, 0.763, 0.6613], ["Zr", 0.9729, 0.6099, 0.8761]]}, "structure_after_r2scan": {"lattice_angstrom": [[11.81, 0.0, 0.0], [0.0, 11.81, 0.0], [0.0, 0.0, 31.188]], "sites_fractional": [["In", 0.035, 0.0377, 0.4837], ["In", 0.2716, 0.2493, 0.4621], ["In", 0.0023, 0.4965, 0.4855], ["In", 0.2207, 0.747, 0.4812], ["In", 0.5068, 0.9955, 0.4817], ["In", 0.71, 0.2309, 0.4689], ["In", 0.4671, 0.4857, 0.4753], ["In", 0.7413, 0.7352, 0.4579], ["P", 0.1216, 0.3797, 0.4301], ["P", 0.3881, 0.1117, 0.421], ["P", 0.1176, 0.8829, 0.4313], ["P", 0.3631, 0.6335, 0.4324], ["P", 0.614, 0.3831, 0.425], ["P", 0.875, 0.1241, 0.4338], ["P", 0.621, 0.8834, 0.4247], ["P", 0.8868, 0.613, 0.4264], ["In", 0.999, 0.2516, 0.3812], ["In", 0.2479, 0.998, 0.3793], ["In", 0.0019, 0.7524, 0.3801], ["In", 0.2474, 0.5015, 0.3804], ["In", 0.4998, 0.2492, 0.377], ["In", 0.7549, 0.0036, 0.3789], ["In", 0.4955, 0.7489, 0.3796], ["In", 0.7498, 0.4985, 0.3784], ["P", 0.125, 0.125, 0.3313], ["P", 0.375, 0.375, 0.3313], ["P", 0.125, 0.625, 0.3313], ["P", 0.375, 0.875, 0.3313], ["P", 0.625, 0.125, 0.3313], ["P", 0.875, 0.375, 0.3313], ["P", 0.625, 0.625, 0.3313], ["P", 0.875, 0.875, 0.3313], ["In", 0.0, 0.0, 0.284], ["In", 0.25, 0.25, 0.284], ["In", 0.0, 0.5, 0.284], ["In", 0.25, 0.75, 0.284], ["In", 0.5, 0.0, 0.284], ["In", 0.75, 0.25, 0.284], ["In", 0.5, 0.5, 0.284], ["In", 0.75, 0.75, 0.284], ["P", 0.125, 0.375, 0.2367], ["P", 0.375, 0.125, 0.2367], ["P", 0.125, 0.875, 0.2367], ["P", 0.375, 0.625, 0.2367], ["P", 0.625, 0.375, 0.2367], ["P", 0.875, 0.125, 0.2367], ["P", 0.625, 0.875, 0.2367], ["P", 0.875, 0.625, 0.2367], ["In", 0.0, 0.25, 0.1893], ["In", 0.25, 0.0, 0.1893], ["In", 0.0, 0.75, 0.1893], ["In", 0.25, 0.5, 0.1893], ["In", 0.5, 0.25, 0.1893], ["In", 0.75, 0.0, 0.1893], ["In", 0.5, 0.75, 0.1893], ["In", 0.75, 0.5, 0.1893], ["P", 0.125, 0.125, 0.142], ["P", 0.375, 0.375, 0.142], ["P", 0.125, 0.625, 0.142], ["P", 0.375, 0.875, 0.142], ["P", 0.625, 0.125, 0.142], ["P", 0.875, 0.375, 0.142], ["P", 0.625, 0.625, 0.142], ["P", 0.875, 0.875, 0.142], ["In", 0.0008, 0.9987, 0.0935], ["In", 0.257, 0.2428, 0.0921], ["In", 0.0021, 0.5058, 0.0927], ["In", 0.2532, 0.7432, 0.0918], ["In", 0.5005, 0.9978, 0.0919], ["In", 0.7548, 0.2441, 0.0961], ["In", 0.4928, 0.5041, 0.0952], ["In", 0.755, 0.7501, 0.0936], ["P", 0.1379, 0.382, 0.0442], ["P", 0.3705, 0.1102, 0.0414], ["P", 0.1196, 0.8647, 0.0483], ["P", 0.3698, 0.6081, 0.0407], ["P", 0.6209, 0.3707, 0.0549], ["P", 0.8691, 0.118, 0.0455], ["P", 0.6277, 0.8676, 0.0445], ["P", 0.8872, 0.6391, 0.0437], ["In", 0.9789, 0.2794, 0.0096], ["In", 0.2426, 0.956, 0.9907], ["In", 0.0033, 0.7681, 0.9853], ["In", 0.2733, 0.4592, 0.9839], ["In", 0.5115, 0.2426, 0.0054], ["In", 0.7419, 0.983, 0.9901], ["In", 0.5062, 0.7324, 0.9978], ["In", 0.7417, 0.5074, 0.0141], ["O", 0.4793, 0.489, 0.8796], ["O", 0.9787, 0.6384, 0.5974], ["O", 0.8915, 0.4101, 0.89], ["O", 0.6792, 0.0387, 0.8213], ["O", 0.921, 0.7085, 0.7538], ["O", 0.273, 0.0577, 0.7085], ["O", 0.096, 0.4739, 0.7618], ["O", 0.0784, 0.7202, 0.8572], ["O", 0.8298, 0.3954, 0.7549], ["O", 0.6498, 0.6912, 0.5088], ["Zr", 0.9823, 0.0549, 0.944], ["Zr", 0.8348, 0.3431, 0.8236], ["O", 0.7653, 0.6383, 0.8903], ["O", 0.1461, 0.7069, 0.7751], ["Zr", 0.4106, 0.7569, 0.8347], ["O", 0.3265, 0.8149, 0.8886], ["O", 0.5496, 0.1904, 0.7684], ["O", 0.4743, 0.2559, 0.6774], ["Zr", 0.081, 0.1072, 0.7061], ["Zr", 0.2603, 0.3343, 0.5715], ["Zr", 0.2472, 0.5754, 0.7771], ["O", 0.6218, 0.2369, 0.9509], ["O", 0.4993, 0.9194, 0.8528], ["O", 0.9011, 0.4093, 0.6167], ["O", 0.9829, 0.5028, 0.6842], ["O", 0.677, 0.3956, 0.6844], ["O", 0.8069, 0.1082, 0.9445], ["O", 0.9735, 0.1949, 0.6524], ["Zr", 0.5199, 0.3208, 0.9051], ["O", 0.1003, 0.4898, 0.875], ["O", 0.2927, 0.9394, 0.5993], ["Zr", 0.7936, 0.0233, 0.7709], ["Zr", 0.371, 0.7768, 0.5959], ["O", 0.2929, 0.5463, 0.7141], ["O", 0.5581, 0.4419, 0.5287], ["Zr", 0.7869, 0.3006, 0.9324], ["O", 0.1417, 0.9368, 0.8188], ["O", 0.4061, 0.33, 0.9606], ["O", 0.3719, 0.8199, 0.6617], ["Zr", 0.0245, 0.1044, 0.5948], ["O", 0.302, 0.2834, 0.744], ["O", 0.2552, 0.7386, 0.5466], ["O", 0.3585, 0.3595, 0.5054], ["O", 0.7919, 0.2004, 0.7825], ["O", 0.7058, 0.1803, 0.6991], ["O", 0.9079, 0.9178, 0.9733], ["Zr", 0.3278, 0.4975, 0.6573], ["Zr", 0.6156, 0.5529, 0.7041], ["O", 0.1534, 0.1782, 0.875], ["O", 0.4084, 0.3971, 0.5952], ["Zr", 0.2666, 0.1924, 0.9222], ["O", 0.7587, 0.908, 0.8842], ["O", 0.4918, 0.663, 0.569], ["O", 0.9083, 0.9859, 0.6207], ["O", 0.7068, 0.2146, 0.5359], ["O", 0.6307, 0.9426, 0.5337], ["O", 0.2848, 0.6295, 0.8492], ["O", 0.1556, 0.4609, 0.5537], ["O", 0.9213, 0.0691, 0.7207], ["O", 0.1217, 0.0399, 0.6479], ["Zr", 0.1394, 0.6224, 0.572], ["Zr", 0.1896, 0.7153, 0.9057], ["O", 0.3601, 0.2987, 0.8796], ["O", 0.0873, 0.6415, 0.5081], ["O", 0.4218, 0.6091, 0.7898], ["Zr", 0.4594, 0.9135, 0.9208], ["O", 0.012, 0.653, 0.9334], ["O", 0.675, 0.9841, 0.6357], ["O", 0.7382, 0.8466, 0.7844], ["O", 0.2718, 0.5741, 0.9323], ["O", 0.976, 0.0269, 0.8844], ["O", 0.5426, 0.1713, 0.4913], ["O", 0.393, 0.8699, 0.9789], ["O", 0.6683, 0.3903, 0.8166], ["O", 0.4977, 0.5369, 0.6542], ["O", 0.9751, 0.2419, 0.9412], ["Zr", 0.5461, 0.8873, 0.6693], ["Zr", 0.0368, 0.3583, 0.6583], ["Zr", 0.6738, 0.0635, 0.5781], ["O", 0.8138, 0.8097, 0.5694], ["O", 0.1976, 0.3906, 0.6363], ["Zr", 0.7303, 0.7849, 0.8458], ["O", 0.3602, 0.9475, 0.5124], ["O", 0.528, 0.8493, 0.6036], ["O", 0.256, 0.423, 0.814], ["Zr", 0.6112, 0.5947, 0.9117], ["Zr", 0.8254, 0.3215, 0.5666], ["O", 0.6665, 0.6291, 0.7653], ["Zr", 0.0247, 0.7984, 0.8021], ["O", 0.6655, 0.4224, 0.915], ["Zr", 0.6516, 0.7744, 0.5625], ["O", 0.8418, 0.3787, 0.9867], ["O", 0.7649, 0.1786, 0.6172], ["O", 0.9082, 0.5104, 0.8168], ["O", 0.1785, 0.1311, 0.496], ["Zr", 0.5147, 0.0797, 0.8198], ["O", 0.7054, 0.6006, 0.6071], ["O", 0.6504, 0.3643, 0.5945], ["O", 0.5535, 0.4434, 0.748], ["O", 0.1477, 0.0953, 0.9625], ["O", 0.0082, 0.2721, 0.8266], ["Zr", 0.2132, 0.9035, 0.6625], ["Zr", 0.2501, 0.9601, 0.7681], ["O", 0.1914, 0.3549, 0.9309], ["O", 0.2786, 0.6205, 0.6167], ["Zr", 0.7687, 0.7629, 0.7271], ["Zr", 0.6221, 0.263, 0.6479], ["Zr", 0.677, 0.3034, 0.7474], ["O", 0.875, 0.4159, 0.5185], ["O", 0.1668, 0.1965, 0.5859], ["Zr", 0.5705, 0.5348, 0.8039], ["O", 0.1468, 0.8389, 0.9484], ["O", 0.0799, 0.9889, 0.5483], ["Zr", 0.5576, 0.5174, 0.5899], ["Zr", 0.8589, 0.5727, 0.6401], ["O", 0.6085, 0.9919, 0.9397], ["O", 0.5777, 0.6835, 0.8464], ["O", 0.6236, 0.5926, 0.9768], ["O", 0.5335, 0.7469, 0.9292], ["O", 0.4972, 0.0088, 0.7054], ["Zr", 0.8133, 0.0686, 0.6684], ["Zr", 0.7041, 0.0665, 0.8903], ["O", 0.9324, 0.1959, 0.5551], ["O", 0.8879, 0.7355, 0.8362], ["O", 0.1142, 0.8037, 0.6264], ["O", 0.1288, 0.9137, 0.7222], ["O", 0.9324, 0.9734, 0.8004], ["Zr", 0.0494, 0.3337, 0.8898], ["O", 0.361, 0.188, 0.5517], ["O", 0.5466, 0.1584, 0.5941], ["O", 0.614, 0.7419, 0.6937], ["Zr", 0.2639, 0.0452, 0.5486], ["O", 0.7862, 0.5871, 0.7008], ["Zr", 0.412, 0.1592, 0.7248], ["Zr", 0.9425, 0.8172, 0.6124], ["Zr", 0.9336, 0.5313, 0.7513], ["O", 0.3665, 0.0752, 0.7877], ["O", 0.7557, 0.9369, 0.7118], ["Zr", 0.163, 0.3117, 0.7736], ["Zr", 0.2898, 0.4673, 0.8765], ["Zr", 0.5146, 0.2722, 0.5436], ["O", 0.1301, 0.1286, 0.773], ["O", 0.3546, 0.8354, 0.7839], ["O", 0.0849, 0.283, 0.7138], ["O", 0.5515, 0.1669, 0.8725], ["O", 0.3665, 0.0604, 0.9258], ["O", 0.7863, 0.2212, 0.8729], ["Zr", 0.0506, 0.0822, 0.8309], ["O", 0.865, 0.7526, 0.661], ["Zr", 0.9435, 0.6, 0.8758]]}, "definitions": "The barrier for holes is the channel's valence edge less the insulator's, and that for electrons is the insulator's conduction edge less the channel's. By our own rule, the glass's valence edge passes over one filled level for every 20 anions, which in oxides usually puts it 0.2 to 0.7 eV under the highest, and with nitrogen can put it further. Its conduction edge passes over up to as many empty levels that are spread over fewer than ten atoms.", "run_times": ["r²SCAN and HSE06 on the channel's crystal in our DFT code (8 atoms): 28 s on 16 vCPUs (AMD EPYC).", "melt, quench and vibrations of the glass with PET-MAD, 6 runs (99 atoms): 888 to 1,535 s each on 4 vCPUs (AMD EPYC, Intel Xeon).", "r²SCAN relaxation of the glass in our DFT code, 6 runs (99 atoms): 70 to 394 s each on 16 vCPUs (AMD EPYC, Intel Xeon).", "levels of the glass in our DFT code, once with HSE06 and twice with dielectric-dependent PBE0, 6 runs (99 atoms): 195 to 486 s each on 16 vCPUs (AMD EPYC, Intel Xeon).", "melt and quench of the insulator on the channel with PET-MAD, 10 runs (238 atoms): 1,164 to 1,743 s each on 16 vCPUs (AMD EPYC).", "r²SCAN relaxation of the stack in our DFT code, 10 runs (238 atoms): 223 to 431 s each on 16 vCPUs (AMD EPYC, Intel Xeon)."]}